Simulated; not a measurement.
{"formula": "Sr3Ce2HfN6", "space_group": "C2/m", "property": "refractive index and optical absorption", "method": {"name": "r²SCAN by independent particles, moved to HSE06's gap, without excitons, local fields, phonons or spin–orbit coupling", "program": "dft", "known_error": "In our tests on 54 crystals with direct gaps over 1.2 eV, it missed the refractive index measured below the gap by 3% on average, while Abbe numbers were about a quarter too high, and absorption near the edge was often only half the measured."}, "notes": ["r²SCAN misplaces the f levels of Ce, so the transitions from or to them are unreliable.", "The onsets share the error of HSE06's gap. In our three tests on gaps that end in an empty f level, HSE06 without spin–orbit coupling lay 0 to 1.1 eV above the measured optical gap.", "Coordinates of k are in the reciprocal axes of the conventional cell.", "The remaining notes are on the crystal's structure and ground state.", "The gap in r²SCAN is typically 20 to 30% too narrow, by our tests."], "caution": "Some of these results are doubtful; see the notes after them.", "values": {"refractive_index_at_long_wavelengths": 2.78, "electronic_permittivity": 7.73, "refractive_index_at_589_nm": 3.42, "refractive_index_at_589_nm_by_polarisation": {"perpendicular to the ab plane": 3.21, "along b": 3.5, "along a": 3.54}, "birefringence_at_long_wavelengths": 0.236, "birefringence_at_589_nm": 0.336, "abbe_number": null, "onset_of_direct_absorption_at_1_per_μm_eV": 1.91, "onset_above_band_gap_eV": 0.02, "onset_of_direct_absorption_at_10_per_μm_eV": 2.21, "direct_absorption_at_589_nm_per_μm": 5.9, "efficiency_of_an_ideal_solar_cell_0.5_μm_thick_by_direct_absorption_percent": 24.6}, "structure": {"cell": {"a": 6.126, "b": 10.614, "c": 6.29, "beta": 108.91}, "sites": [["Sr", "2a", 0, 0, 0], ["Sr", "4g", 0, 0.3363, 0], ["Ce", "4h", 0, 0.1669, 0.5], ["Hf", "2d", 0, 0.5, 0.5], ["N", "4i", 0.2512, 0, 0.7035], ["N", "8j", 0.2262, 0.3418, 0.704]], "relaxed_in": "r²SCAN", "starting_structure": "a calculated one from the Alexandria database"}, "ground_state": {"method": "r²SCAN", "program": "dft", "energy_above_hull_meV_per_atom": 21, "magnetic_order": "none"}, "notes_on_the_results": {"notes": ["Every transition is moved up by 0.59 eV, which makes the least direct gap 1.88 eV, as in HSE06. That is also its band gap.", "The transition across r²SCAN's least direct gap, at the zone-boundary point k = (0, 1, 0), is weak: its Kane energy 2|p|²/m is 0.60 eV, as a mean over polarisations. No transition at that point up to 3.0 eV higher has a mean Kane energy of 1 eV.", "Some polarisation reaches 1 per μm at 1.89 eV, and at 2.14 eV all of them do, a spread of 0.26 eV. The first polarisation lies along b and the last nearly perpendicular to the ab plane, 90° apart.", "Up to 9 eV, the mean ε₂, smoothed by 0.1 eV, has a peak of 7.2 at 3.1 eV.", "Light of 589 nm lies above the direct gap, so the index there is the real part of a complex one, which we haven't tested and which can change fast with the wavelength. The mean index rises by 0.0306 from 656 to 486 nm, for an Abbe number of 79.2, which doesn't count, since the crystal absorbs at or near those wavelengths.", "Sunlight (AM1.5G) offers 17.4 mA/cm² above the band gap of 1.88 eV, of which a film 500 nm thick on a mirror, with no reflection at its front, absorbs 16.8. With only the radiative loss of a perfect absorber with that gap, a film's efficiency would be 24.6%."]}, "run_times": {"this_property": ["HSE06 single point with band energies (12 atoms, 100 k-points, bands at 7 k-points): 2.2 min on 16 vCPUs (Intel Xeon).", "r²SCAN single point with independent-particle optics (12 atoms, 100 k-points, 140 bands, k·p interpolation between the k-points): 2.4 min on 4 vCPUs (Intel Xeon).", "r²SCAN single point with independent-particle optics (12 atoms, 100 k-points, 1 k-point for the optics, 61 empty bands): 25 s on 4 vCPUs (Intel Xeon).", "Together these used 47 vCPU-minutes."]}}